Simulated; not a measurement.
{"series": "Core levels after adsorption of SiMe3(NHSiMe3) on hydroxylated SiO₂", "what_changes": "its form and face", "about": "These values are gathered from the members' own records, and the series may have further members that aren't given here. A pair of members is compared in the methods that have both. The methods disagree on it if two put it in opposite orders, each by more than any stated margin, and it's otherwise too close to tell if one is within that margin. Signs are counted likewise. A percentage is null where the mean size is within the margin. Agreement between methods doesn't show that they're right.", "quantities": [{"quantity": "Si 2p3/2 binding energy from the clean face's vacuum level, in eV", "methods_and_checks": ["Plane-wave PAW DFT in VASP 6.6.1, as the difference of total energies with and without a core hole, corrected on a surface for the hole's periodic images. Each functional takes the same structure, which r²SCAN+rVV10 in our DFT code relaxed, mostly from a learned potential's proposal. Each element's binding energies are tied to one measured line, so the functionals' agreement on their size shows little, and it's their changes between members that test them. The runs have a frozen core, and on our test molecules r²SCAN's 2p shifts of Al, Si, P and S were on average 6 to 7% larger than all-electron PySCF's, by up to 0.6 eV, and some metals' were off by as large a share or more. A small shift whose initial- and final-state parts nearly cancel can be off by a larger one. A member with unlike atoms of an element gives the sort that its note names. Unless the quantity names an element, that atom can be of another element from one member to the next, as the one that binds comes first. Outside metals each face has its own zero, its vacuum level, so a change of binding energy between faces includes that of their potentials, and spectra wouldn't show it as it stands. Members can differ in their site and coverage, and their own records have the known errors."], "members": [{"member": "α-cristobalite SiO₂(101) with 4.9 single silanols per nm²", "note": "2p3/2 of Si in SiMe3(NHSiMe3) (which has no bond to the surface), bonded to N and 3 C; its sort is unchecked against measurements", "r²SCAN": 105.99, "HSE06": 105.99, "PBEsol": 105.94}, {"member": "amorphous SiO₂ with 4.1 OH per nm²", "note": "2p3/2 of Si in SiMe3(NHSiMe3) (which has no bond to the surface), bonded to N and 3 C; its sort is unchecked against measurements", "r²SCAN": 105.78, "HSE06": 105.79, "PBEsol": 105.72}], "agreement": {"margin": 0.1, "all methods": {"on_each_member's_sign": {"agree": 2, "disagree": 0}, "on_each_pair's_order": {"agree": 1, "disagree": 0}}, "HSE06 against r²SCAN": {"on_each_member's_sign": {"agree": 2, "disagree": 0}, "on_each_pair's_order": {"agree": 1, "disagree": 0}, "mean_difference": 0.005, "mean_absolute_difference_as_percent_of_the_mean_size": 0.0, "mean_absolute_difference_in_changes_between_members_as_percent_of_their_mean_size": 4.8}, "PBEsol against r²SCAN": {"on_each_member's_sign": {"agree": 2, "disagree": 0}, "on_each_pair's_order": {"agree": 1, "disagree": 0}, "mean_difference": -0.055, "mean_absolute_difference_as_percent_of_the_mean_size": 0.1, "mean_absolute_difference_in_changes_between_members_as_percent_of_their_mean_size": 4.8}}}, {"quantity": "shift from free SiMe3(NHSiMe3)'s Si bonded to N and 3 C, in eV", "methods_and_checks": ["Plane-wave PAW DFT in VASP 6.6.1, as the difference of total energies with and without a core hole, corrected on a surface for the hole's periodic images. Each functional takes the same structure, which r²SCAN+rVV10 in our DFT code relaxed, mostly from a learned potential's proposal. Each element's binding energies are tied to one measured line, so the functionals' agreement on their size shows little, and it's their changes between members that test them. The runs have a frozen core, and on our test molecules r²SCAN's 2p shifts of Al, Si, P and S were on average 6 to 7% larger than all-electron PySCF's, by up to 0.6 eV, and some metals' were off by as large a share or more. A small shift whose initial- and final-state parts nearly cancel can be off by a larger one. A member with unlike atoms of an element gives the sort that its note names. Unless the quantity names an element, that atom can be of another element from one member to the next, as the one that binds comes first. Outside metals each face has its own zero, its vacuum level, so a change of binding energy between faces includes that of their potentials, and spectra wouldn't show it as it stands. Members can differ in their site and coverage, and their own records have the known errors."], "members": [{"member": "α-cristobalite SiO₂(101) with 4.9 single silanols per nm²", "note": "2p3/2 of Si in SiMe3(NHSiMe3) (which has no bond to the surface), bonded to N and 3 C; counted from free SiMe3(NHSiMe3)'s Si bonded to N and 3 C; its sort is unchecked against measurements", "r²SCAN": 0.09, "HSE06": 0.08, "PBEsol": 0.05}, {"member": "amorphous SiO₂ with 4.1 OH per nm²", "note": "2p3/2 of Si in SiMe3(NHSiMe3) (which has no bond to the surface), bonded to N and 3 C; counted from free SiMe3(NHSiMe3)'s Si bonded to N and 3 C; its sort is unchecked against measurements", "r²SCAN": -0.11, "HSE06": -0.12, "PBEsol": -0.16}], "agreement": {"margin": 0.1, "all methods": {"on_each_member's_sign": {"agree": 1, "disagree": 0, "too_close_to_tell": 1}, "on_each_pair's_order": {"agree": 1, "disagree": 0}}, "HSE06 against r²SCAN": {"on_each_member's_sign": {"agree": 1, "disagree": 0, "too_close_to_tell": 1}, "on_each_pair's_order": {"agree": 1, "disagree": 0}, "mean_difference": -0.01, "mean_absolute_difference_as_percent_of_the_mean_size": null, "mean_absolute_difference_in_changes_between_members_as_percent_of_their_mean_size": 0.0}, "PBEsol against r²SCAN": {"on_each_member's_sign": {"agree": 1, "disagree": 0, "too_close_to_tell": 1}, "on_each_pair's_order": {"agree": 1, "disagree": 0}, "mean_difference": -0.045, "mean_absolute_difference_as_percent_of_the_mean_size": null, "mean_absolute_difference_in_changes_between_members_as_percent_of_their_mean_size": 5.0}}}, {"quantity": "N 1s binding energy from the clean face's vacuum level, in eV", "methods_and_checks": ["Plane-wave PAW DFT in VASP 6.6.1, as the difference of total energies with and without a core hole, corrected on a surface for the hole's periodic images. Each functional takes the same structure, which r²SCAN+rVV10 in our DFT code relaxed, mostly from a learned potential's proposal. Each element's binding energies are tied to one measured line, so the functionals' agreement on their size shows little, and it's their changes between members that test them. The runs have a frozen core, and on our test molecules r²SCAN's 2p shifts of Al, Si, P and S were on average 6 to 7% larger than all-electron PySCF's, by up to 0.6 eV, and some metals' were off by as large a share or more. A small shift whose initial- and final-state parts nearly cancel can be off by a larger one. A member with unlike atoms of an element gives the sort that its note names. Unless the quantity names an element, that atom can be of another element from one member to the next, as the one that binds comes first. Outside metals each face has its own zero, its vacuum level, so a change of binding energy between faces includes that of their potentials, and spectra wouldn't show it as it stands. Members can differ in their site and coverage, and their own records have the known errors."], "members": [{"member": "α-cristobalite SiO₂(101) with 4.9 single silanols per nm²", "note": "1s of N in SiMe3(NHSiMe3) (which has no bond to the surface), bonded to H and 2 Si; its sort is unchecked against measurements", "r²SCAN": 403.58, "HSE06": 403.59, "PBEsol": 403.64}, {"member": "amorphous SiO₂ with 4.1 OH per nm²", "note": "1s of N in SiMe3(NHSiMe3) (which has no bond to the surface), bonded to H and 2 Si; its sort is unchecked against measurements", "r²SCAN": 403.47, "HSE06": 403.47, "PBEsol": 403.52}], "agreement": {"margin": 0.1, "all methods": {"on_each_member's_sign": {"agree": 2, "disagree": 0}, "on_each_pair's_order": {"agree": 1, "disagree": 0}}, "HSE06 against r²SCAN": {"on_each_member's_sign": {"agree": 2, "disagree": 0}, "on_each_pair's_order": {"agree": 1, "disagree": 0}, "mean_difference": 0.005, "mean_absolute_difference_as_percent_of_the_mean_size": 0.0, "mean_absolute_difference_in_changes_between_members_as_percent_of_their_mean_size": 9.1}, "PBEsol against r²SCAN": {"on_each_member's_sign": {"agree": 2, "disagree": 0}, "on_each_pair's_order": {"agree": 1, "disagree": 0}, "mean_difference": 0.055, "mean_absolute_difference_as_percent_of_the_mean_size": 0.0, "mean_absolute_difference_in_changes_between_members_as_percent_of_their_mean_size": 9.1}}}, {"quantity": "shift from free SiMe3(NHSiMe3)'s N bonded to H and 2 Si, in eV", "methods_and_checks": ["Plane-wave PAW DFT in VASP 6.6.1, as the difference of total energies with and without a core hole, corrected on a surface for the hole's periodic images. Each functional takes the same structure, which r²SCAN+rVV10 in our DFT code relaxed, mostly from a learned potential's proposal. Each element's binding energies are tied to one measured line, so the functionals' agreement on their size shows little, and it's their changes between members that test them. The runs have a frozen core, and on our test molecules r²SCAN's 2p shifts of Al, Si, P and S were on average 6 to 7% larger than all-electron PySCF's, by up to 0.6 eV, and some metals' were off by as large a share or more. A small shift whose initial- and final-state parts nearly cancel can be off by a larger one. A member with unlike atoms of an element gives the sort that its note names. Unless the quantity names an element, that atom can be of another element from one member to the next, as the one that binds comes first. Outside metals each face has its own zero, its vacuum level, so a change of binding energy between faces includes that of their potentials, and spectra wouldn't show it as it stands. Members can differ in their site and coverage, and their own records have the known errors."], "members": [{"member": "α-cristobalite SiO₂(101) with 4.9 single silanols per nm²", "note": "1s of N in SiMe3(NHSiMe3) (which has no bond to the surface), bonded to H and 2 Si; counted from free SiMe3(NHSiMe3)'s N bonded to H and 2 Si; its sort is unchecked against measurements", "r²SCAN": 0.47, "HSE06": 0.47, "PBEsol": 0.45}, {"member": "amorphous SiO₂ with 4.1 OH per nm²", "note": "1s of N in SiMe3(NHSiMe3) (which has no bond to the surface), bonded to H and 2 Si; counted from free SiMe3(NHSiMe3)'s N bonded to H and 2 Si; its sort is unchecked against measurements", "r²SCAN": 0.36, "HSE06": 0.35, "PBEsol": 0.33}], "agreement": {"margin": 0.1, "all methods": {"on_each_member's_sign": {"agree": 2, "disagree": 0}, "on_each_pair's_order": {"agree": 1, "disagree": 0}}, "HSE06 against r²SCAN": {"on_each_member's_sign": {"agree": 2, "disagree": 0}, "on_each_pair's_order": {"agree": 1, "disagree": 0}, "mean_difference": -0.005, "mean_absolute_difference_as_percent_of_the_mean_size": 1.2, "mean_absolute_difference_in_changes_between_members_as_percent_of_their_mean_size": 9.1}, "PBEsol against r²SCAN": {"on_each_member's_sign": {"agree": 2, "disagree": 0}, "on_each_pair's_order": {"agree": 1, "disagree": 0}, "mean_difference": -0.025, "mean_absolute_difference_as_percent_of_the_mean_size": 6.0, "mean_absolute_difference_in_changes_between_members_as_percent_of_their_mean_size": 9.1}}}, {"quantity": "C 1s binding energy from the clean face's vacuum level, in eV", "methods_and_checks": ["Plane-wave PAW DFT in VASP 6.6.1, as the difference of total energies with and without a core hole, corrected on a surface for the hole's periodic images. Each functional takes the same structure, which r²SCAN+rVV10 in our DFT code relaxed, mostly from a learned potential's proposal. Each element's binding energies are tied to one measured line, so the functionals' agreement on their size shows little, and it's their changes between members that test them. The runs have a frozen core, and on our test molecules r²SCAN's 2p shifts of Al, Si, P and S were on average 6 to 7% larger than all-electron PySCF's, by up to 0.6 eV, and some metals' were off by as large a share or more. A small shift whose initial- and final-state parts nearly cancel can be off by a larger one. A member with unlike atoms of an element gives the sort that its note names. Unless the quantity names an element, that atom can be of another element from one member to the next, as the one that binds comes first. Outside metals each face has its own zero, its vacuum level, so a change of binding energy between faces includes that of their potentials, and spectra wouldn't show it as it stands. Members can differ in their site and coverage, and their own records have the known errors."], "members": [{"member": "α-cristobalite SiO₂(101) with 4.9 single silanols per nm²", "note": "1s of C in SiMe3(NHSiMe3) (which has no bond to the surface), bonded to 3 H and Si; its sort is unchecked against measurements", "r²SCAN": 289.44, "HSE06": 289.45, "PBEsol": 289.44}, {"member": "amorphous SiO₂ with 4.1 OH per nm²", "note": "1s of C in SiMe3(NHSiMe3) (which has no bond to the surface), bonded to 3 H and Si; its sort is unchecked against measurements", "r²SCAN": 289.25, "HSE06": 289.26, "PBEsol": 289.24}], "agreement": {"margin": 0.1, "all methods": {"on_each_member's_sign": {"agree": 2, "disagree": 0}, "on_each_pair's_order": {"agree": 1, "disagree": 0}}, "HSE06 against r²SCAN": {"on_each_member's_sign": {"agree": 2, "disagree": 0}, "on_each_pair's_order": {"agree": 1, "disagree": 0}, "mean_difference": 0.01, "mean_absolute_difference_as_percent_of_the_mean_size": 0.0, "mean_absolute_difference_in_changes_between_members_as_percent_of_their_mean_size": 0.0}, "PBEsol against r²SCAN": {"on_each_member's_sign": {"agree": 2, "disagree": 0}, "on_each_pair's_order": {"agree": 1, "disagree": 0}, "mean_difference": -0.005, "mean_absolute_difference_as_percent_of_the_mean_size": 0.0, "mean_absolute_difference_in_changes_between_members_as_percent_of_their_mean_size": 5.3}}}, {"quantity": "shift from free SiMe3(NHSiMe3)'s C bonded to 3 H and Si, in eV", "methods_and_checks": ["Plane-wave PAW DFT in VASP 6.6.1, as the difference of total energies with and without a core hole, corrected on a surface for the hole's periodic images. Each functional takes the same structure, which r²SCAN+rVV10 in our DFT code relaxed, mostly from a learned potential's proposal. Each element's binding energies are tied to one measured line, so the functionals' agreement on their size shows little, and it's their changes between members that test them. The runs have a frozen core, and on our test molecules r²SCAN's 2p shifts of Al, Si, P and S were on average 6 to 7% larger than all-electron PySCF's, by up to 0.6 eV, and some metals' were off by as large a share or more. A small shift whose initial- and final-state parts nearly cancel can be off by a larger one. A member with unlike atoms of an element gives the sort that its note names. Unless the quantity names an element, that atom can be of another element from one member to the next, as the one that binds comes first. Outside metals each face has its own zero, its vacuum level, so a change of binding energy between faces includes that of their potentials, and spectra wouldn't show it as it stands. Members can differ in their site and coverage, and their own records have the known errors."], "members": [{"member": "α-cristobalite SiO₂(101) with 4.9 single silanols per nm²", "note": "1s of C in SiMe3(NHSiMe3) (which has no bond to the surface), bonded to 3 H and Si; counted from free SiMe3(NHSiMe3)'s C bonded to 3 H and Si; its sort is unchecked against measurements", "r²SCAN": -0.15, "HSE06": -0.16, "PBEsol": -0.2}, {"member": "amorphous SiO₂ with 4.1 OH per nm²", "note": "1s of C in SiMe3(NHSiMe3) (which has no bond to the surface), bonded to 3 H and Si; counted from free SiMe3(NHSiMe3)'s C bonded to 3 H and Si; its sort is unchecked against measurements", "r²SCAN": -0.34, "HSE06": -0.35, "PBEsol": -0.39}], "agreement": {"margin": 0.1, "all methods": {"on_each_member's_sign": {"agree": 2, "disagree": 0}, "on_each_pair's_order": {"agree": 1, "disagree": 0}}, "HSE06 against r²SCAN": {"on_each_member's_sign": {"agree": 2, "disagree": 0}, "on_each_pair's_order": {"agree": 1, "disagree": 0}, "mean_difference": -0.01, "mean_absolute_difference_as_percent_of_the_mean_size": 4.1, "mean_absolute_difference_in_changes_between_members_as_percent_of_their_mean_size": 0.0}, "PBEsol against r²SCAN": {"on_each_member's_sign": {"agree": 2, "disagree": 0}, "on_each_pair's_order": {"agree": 1, "disagree": 0}, "mean_difference": -0.05, "mean_absolute_difference_as_percent_of_the_mean_size": 20.4, "mean_absolute_difference_in_changes_between_members_as_percent_of_their_mean_size": 0.0}}}]}